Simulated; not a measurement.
{"formula": "Sr2Cu(OH)6", "space_group": "P2_1/c", "property": "altermagnetism and spin splitting", "method": {"name": "r²SCAN+U (U = 3 eV on Cu)", "program": "dft", "known_error": "Its classing of a given order agreed with a second analysis for all 137 antiferromagnets in our tests, and r²SCAN overstated the largest splitting by 40% in the one metal that we set against photoemission (Yang et al., arXiv:2405.12575)."}, "notes": ["These values belong to the calculated collinear order, which may well not be the real one, and another order would have others.", "A mean splitting is over a k-mesh with points where symmetry allows no splitting, which in our tests made it typically 5% too low, and can hide most of a small one.", "The remaining notes are on the crystal's structure and ground state.", "In our tests on ten oxides and oxychlorides of divalent Cu, the gap in r²SCAN with a U missed measured ones by 0.4 eV on average, and was from 1.0 too narrow to 0.4 too wide.", "r²SCAN+U can choose the wrong magnetic order, or give one to a crystal that really has none."], "caution": "Some of these results are doubtful; see the notes after them.", "values": {"is_altermagnet": true, "largest_spin_moment_within_a_sphere_μB": 0.71, "wave_type": "d", "mean_splitting_in_the_top_1_eV_of_filled_states_eV": 0.019, "mean_splitting_in_the_bottom_1_eV_of_empty_states_eV": 0.002, "largest_splitting_in_those_filled_states_eV": 0.101, "is_clearly_below_other_sorts_of_order": false, "best_other_order_less_best_altermagnet_meV_per_magnetic_atom": null}, "structure": {"cell": {"a": 5.742, "b": 6.197, "c": 9.682, "beta": 124.37}, "sites": [["Sr", "4e", 0.288, 0.076, 0.7483], ["Cu", "2a", 0, 0, 0], ["O", "4e", 0.1285, 0.0324, 0.2357], ["O", "4e", 0.2001, 0.7242, 0.0463], ["O", "4e", 0.4387, 0.2351, 0.064], ["H", "4e", 0.2724, 0.578, 0.8003], ["H", "4e", 0.288, 0.7257, -0.0155], ["H", "4e", 0.3149, 0.1663, 0.4742]], "relaxed_in": "r²SCAN+U (U = 3 eV on Cu)", "starting_structure": "a measured one from the Crystallography Open Database"}, "ground_state": {"method": "r²SCAN+U", "program": "dft", "energy_above_hull_meV_per_atom": 0, "magnetic_order": "antiferromagnetic", "kind_of_order_is_decided_in_this_method": false}, "notes_on_the_results": {"notes": ["In the calculated order, spins are opposed in 2/3 of the Cu–Cu pairs at 5.75 Å and in all at 5.88 Å. The real crystal's pattern can be another.", "It is an altermagnet, of d-wave type. No translation or inversion takes one spin's atoms to the other's, but a twofold screw rotation does. So the two spins' bands are split, with a sign that changes across two surfaces through Γ. Of the orders that were searched, the best that isn't an altermagnet came out no higher than it. That compares the best order of each sort on the structure and k-points of the search's rougher runs, and so leaves out what each gains by relaxing. An order that alternates from cell to cell is no altermagnet. For each of the 7 distinct ways to double the cell, the one that is most like this order was also run, with no atom moved from this order's own relaxed structure. The lowest of those, which alternates across the (001) planes, lies within 0.5 meV per Cu of it, which is too close to rank.", "The splittings leave out spin–orbit coupling, and are between each band and the same band of the other spin at its k-point. The largest splitting found in the top 1 eV of the filled states is 0.10 eV, between −0.58 and −0.48 eV from the valence top, at a point near k = (0.2, 0.2, −0.2). Bands are paired in order of energy, which understates a splitting where they cross. Here k is in the reciprocal axes of the conventional cell.", "The remaining notes are on the crystal's structure and ground state.", "The magnetic order is undecided, since the lowest states are too close to rank with confidence.", "The gap depends on the order: in r²SCAN+U and on the same k-points, another state, with a net moment of 1.0 μB per formula unit, has a gap that is 0.14 eV narrower."]}, "run_times": {"this_property": ["r²SCAN+U single point, 8 runs (spin-polarised): from 18 s (30 atoms, 96 k-points) to 62 s (60 atoms, 48 k-points) on 16 vCPUs (AMD EPYC), summing to 5.4 min."]}}